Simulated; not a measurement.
{"formula": "Sr3LaAg4", "space_group": "P4/mmm", "property": "orbital make-up of the electronic states", "method": {"name": "r²SCAN, with Löwdin's projections of the states", "program": "our DFT code", "known_error": "In our tests on 61 crystals, our DFT code and VASP agreed within 0.05 eV on a centre and 1 point on a share nine times in ten, but another choice of orbitals often changes a share by 10 to 60% of itself, and typically moves a centre by 0.1 eV, or by 0.3 for an early metal's d and 0.7 for a metal's p."}, "notes": ["Our DFT code projects the states on free atoms' orbitals, made orthogonal by Löwdin's method, and our own script averages over energy, so counts and shares are approximate.", "A shell's centre is the mean energy of the middle 80% of its filled states, over all its element's atoms, and its marks are the means around their 10% and 90% points. Its count includes its share of the bonds, so a formally empty shell has one too.", "Energies are from the Fermi level, and states are counted down to −12 eV, or −17 for La 5d. A shell may have gaps between its marks, so its centre is a mean and needn't be a level. Weight in a distant band can pull a mark far out, and the centre too.", "Densities of states are of both spins, and are converged to about 5%, except beside narrow peaks and in dips. Those at the Fermi level are averaged over about 0.1 eV, so beside a steep edge they take in its tail.", "The rest of the states lies in shells that aren't named, such as most elements' outer s, or in no orbital, as between the atoms. Most metals' empty p shells aren't projected on, so their neighbours' counts and shares take in part of that weight.", "The empty d shell of Sr is projected on for the shares, and not for the counts.", "The d shells of Sr and La are wide enough to take in part of the neighbours' states, so their weight in the filled states and at the Fermi level can be too high.", "The f shell of La is empty in the free atom, so its count is mixed in from other states, and its weight in the filled states and at the Fermi level depends much on the projection."], "values": {"filled_shells": {"La 5d": {"electrons_per_atom": 2.5, "centre_eV": -1.75, "lower_mark_eV": -5.0, "upper_mark_eV": -0.2}, "La 4f": {"electrons_per_atom": 0.1, "centre_eV": -1.73, "lower_mark_eV": -5.1, "upper_mark_eV": -0.1}, "Ag 4d": {"electrons_per_atom": 9.9, "centre_eV": -4.98, "lower_mark_eV": -5.2, "upper_mark_eV": -4.7}}, "states_at_the_fermi_level_per_eV_per_atom": 0.86, "mean_states_per_eV_per_atom_in_ranges_from_the_fermi_level": {"−1.5 to 0 eV": 0.41, "−0.3 to 0 eV": 0.7, "0 to 0.3 eV": 0.87, "0 to 1.5 eV": 0.81}, "shares_at_the_fermi_level_percent": {"Sr 4d": 45, "La 5d": 20, "Ag 4d": 3, "La 4f": 2, "the rest": 30}, "states_at_the_fermi_level_per_eV_per_atom_of_its_element": {"Sr 4d": 1.02, "La 5d": 1.37, "La 4f": 0.16, "Ag 4d": 0.051}}, "structure": {"cell": {"a": 3.882, "c": 15.512}, "sites": [["Sr", "1a", 0, 0, 0], ["Sr", "2g", 0, 0, 0.2523], ["La", "1b", 0, 0, 0.5], ["Ag", "2h", 0.5, 0.5, 0.1246], ["Ag", "2h", 0.5, 0.5, 0.3879]], "relaxed_in": "r²SCAN", "starting_structure": "a calculated one from the Alexandria database"}, "ground_state": {"method": "r²SCAN", "program": "our DFT code", "energy_above_hull_meV_per_atom": 44, "magnetic_order": "none"}, "notes_on_the_results": {"notes": ["Within 1.5 eV of the Fermi level the density of states, per eV and atom and averaged over about 0.1 eV, is highest (1.33) at the upper end of that range. Within 1.5 eV of the Fermi level it is lowest (0.15) at the lower end of that range."]}, "run_times": {"this_property": ["Our DFT code, r²SCAN single point with density of states, 2 runs (8 atoms, 243 k-points, 1,445-point k-mesh for the density of states): 16 s each on 16 vCPUs (AMD EPYC).", "Of these, the runs added for the analysis of the shells (methods run: r²SCAN) used 4.3 vCPU-minutes.", "Of these, the runs added for the analysis of the Fermi level (methods run: r²SCAN) used 4.3 vCPU-minutes.", "A calculation may also rest on runs that weren't added for it."]}}